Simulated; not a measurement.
{"formula": "NiPt", "space_group": "P-1", "property": "Bader charges", "method": {"name": "r²SCAN, with Bader's analysis of the density", "program": "our DFT code", "known_error": "In our tests on over 100 crystals, our DFT code's and VASP's mean charges of an element differed by 0.01 e in the median, and by about 0.3 e at most, in perchlorates, where our DFT code's match a calculation with all the electrons."}, "notes": ["Sites are numbered by element in the order of the structure's list, and are given only where an element's atoms differ by 0.05 e or more.", "A Bader charge is not an oxidation state: in a salt it's usually smaller, and in an alloy it also counts how the atoms share the space.", "Our own script averages the atoms' charges, and gives any maximum of the density on a bond between two like atoms of a non-metal or metalloid to those atoms.", "Electrons between the atoms, as in an electride, count as an atom's unless the density has a maximum there.", "The values leave out spin–orbit coupling.", "The remaining notes are on the crystal's structure and ground state.", "r²SCAN can give a metal moments that are too large, or that the real one lacks, and can choose the wrong order."], "caution": "The crystal's structure or ground state is in some doubt; see the notes after the results.", "values": {"mean_charges_e": {"Ni": 0.38, "Pt": -0.38}, "charges_of_unlike_sites_e": {"Pt1": -0.33, "Pt2": -0.44, "Pt3": -0.31, "Pt4": -0.44}, "mean_basin_volumes_Å3": {"Ni": 10.3, "Pt": 16.2}}, "structure": {"cell": {"a": 4.564, "b": 5.328, "c": 7.037, "alpha": 68.3, "beta": 89.5, "gamma": 89.81}, "sites": [["Ni", "2i", 0.1644, 0.0896, 0.3297], ["Ni", "2i", 0.3331, 0.6626, 0.6675], ["Ni", "2i", 0.4992, 0.2539, 0.0025], ["Pt", "1a", 0, 0, 0], ["Pt", "1c", 0, 0.5, 0], ["Pt", "2i", 0.1753, 0.5822, 0.3307], ["Pt", "2i", 0.3384, 0.145, 0.6597]], "relaxed_in": "r²SCAN", "starting_structure": "a calculated one from the Alexandria database"}, "ground_state": {"method": "r²SCAN", "program": "our DFT code", "energy_above_hull_meV_per_atom": 43, "magnetic_order": "ferromagnetic"}, "notes_on_the_results": {"notes": ["The remaining notes are on the crystal's structure and ground state.", "The crystal lies 43 meV per atom above another structure of this formula, one from the Materials Project in space group P4/mmm."]}, "run_times": {"this_property": ["Our DFT code, r²SCAN single point with Bader charges (12 atoms, 630 k-points, spin-polarised): 3.3 min on 16 vCPUs (AMD EPYC)."]}}